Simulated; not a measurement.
{"formula": "YWO4", "space_group": "Cmmm", "property": "a calculation that gave no result", "of": {"calculation": "magnetocrystalline anisotropy", "settings": {"functional": "r2SCAN", "self-consistent": false}}, "method": {"name": "magnetocrystalline anisotropy, for the crystal as relaxed in r²SCAN+U (U = 3 eV on W)", "program": "dft"}, "notes": ["The remaining notes are on the crystal's structure and ground state.", "The gap in r²SCAN+U may be too narrow, but a U on Mo or W can also open a gap in a crystal that is really a metal.", "The magnetic orders were compared without spin–orbit coupling, which is strong on W, and can change which is lowest.", "r²SCAN+U can choose the wrong magnetic order, or give one to a crystal that really has none.", "A U can give moments to a compound with one d electron that really has none, as it does the metal SrVO₃, and VO₂, whose ions really pair."], "caution": "The crystal's structure or ground state is in some doubt; see the notes after the results.", "structure": {"cell": {"a": 6.79, "b": 6.983, "c": 3.308}, "sites": [["Y", "2a", 0, 0, 0], ["W", "2c", 0.5, 0, 0.5], ["O", "4h", 0.2215, 0, 0.5], ["O", "4i", 0, 0.3241, 0]], "relaxed_in": "r²SCAN+U (U = 3 eV on W)", "starting_structure": "a calculated one from the Alexandria database"}, "ground_state": {"method": "r²SCAN+U", "program": "dft", "energy_above_hull_meV_per_atom": 74, "magnetic_order": "antiferromagnetic"}, "notes_on_the_results": {"notes": ["The anisotropy is not settled, since the spins' response to spin–orbit coupling could not be solved in second variation. Self-consistent runs, which don't need that response, weren't made.", "The remaining notes are on the crystal's structure and ground state.", "One compound that might be among its lowest competing phases, W₈O₂₁ (from the Materials Project, space group Pbam, with 116 atoms in its primitive cell), went uncalculated, so the energy above the hull may be too low.", "Another structure of this formula, one built by analogy in space group P2/c, lies 70 meV per atom below the crystal.", "A U works against bonds between atoms of Mo or W, and favours moments in their place: in our tests with r²SCAN, it removed the pairs of MoO₂'s measured structure, and took the real La₂Mo₂O₇ from 9 to 67 meV per atom above the hull. Here such atoms have moments and lie near enough to bond, so those moments, the structure and any gap may be false, and the crystal may seem more stable than it is."]}, "run_times": {"this_calculation": ["r²SCAN single point with force-theorem magnetic anisotropy, stopped by an error (24 atoms, 32 k-points, spin-polarised): 41 s on 16 vCPUs (AMD EPYC).", "r²SCAN single point (24 atoms, 32 k-points, spin-polarised): 51 s on 4 vCPUs (AMD EPYC).", "r²SCAN single point (24 atoms, 64 k-points, spin-polarised): 24 s on 16 vCPUs (AMD EPYC).", "pymatgen, Ewald sums of magnetic dipoles: 1 s on 4 vCPUs (AMD EPYC).", "Together these used 21 vCPU-minutes."]}}